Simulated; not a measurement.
{"formula": "BaSrCoWO6", "space_group": "R3m", "property": "effective masses", "method": {"name": "r²SCAN+U without spin–orbit coupling or phonons, as the bare bands' conductivity masses, averaged over each edge's carriers at 300 K", "program": "The DFT code and BoltzTraP2 26.3.1"}, "notes": ["A carrier's mass is the harmonic mean over directions.", "The distance to the next band is the least at one k-point, among the states within 0.1 eV of the edge.", "The masses are averaged over magnetic domains.", "The moments are held in their order, which a real crystal may have lost at 300 K. Another order, even of nearly the same energy, can halve or double a heavy mass.", "These masses can depend strongly on the U, and with the same U two codes differed by a quarter in one of our tests. Real carriers in such a crystal may hop as small polarons, which are left out.", "The remaining notes are on the crystal's structure and ground state.", "In our tests on oxides, the gap in r²SCAN with a U missed measured ones by 0.5 eV on average, and was about as often too wide as too narrow.", "r²SCAN+U can choose the wrong magnetic order, or give one to a crystal that really has none.", "With a U, an order of the d orbitals can distort a crystal far more than it really does."], "caution": "Some of these results are doubtful; see the notes after them.", "structure": {"cell": {"a": 5.68, "c": 13.939}, "sites": [["Ba", "3a", 0, 0, 0], ["Sr", "3a", 0, 0, 0.4983], ["Co", "3a", 0, 0, 0.7494], ["W", "3a", 0, 0, 0.2495], ["O", "9b", 0.1591, 0.8409, 0.3295], ["O", "9b", 0.1741, 0.8259, 0.8365]], "relaxed_in": "r²SCAN+U (U = 2.3 eV on Co and 3 eV on W)", "starting_structure": "a calculated one from the Materials Project"}, "values": {"electron_mass_mₑ": 1.9, "electron_masses_by_direction_mₑ": {"in the ab plane": 1.8, "along c": 2.1}, "electron_density_of_states_mass_mₑ": 1.8, "effective_density_of_conduction_states_at_300_K_per_cm3": 6.1e+19, "distance_to_the_next_conduction_band_of_its_spin_eV": 0.57, "hole_mass_mₑ": 5.8, "hole_masses_by_direction_mₑ": {"in the ab plane": 5.1, "along c": 8.0}, "hole_density_of_states_mass_mₑ": 10, "effective_density_of_valence_states_at_300_K_per_cm3": 7.9e+20, "distance_to_the_next_valence_band_of_its_spin_eV": 0.01}, "ground_state": {"method": "r²SCAN+U", "program": "dft", "energy_above_hull_meV_per_atom": 12, "magnetic_order": "antiferromagnetic"}, "notes_on_the_results": {"notes": ["The magnetic cell is twice as large as the crystal's primitive cell. That folds the bands, so the next band can be the same one, brought from another wavevector.", "The remaining notes are on the crystal's structure and ground state.", "The crystal's structure is within 0.1 Å of space group F-43m.", "The crystal's relaxation began in space group F-43m with 10 atoms in the primitive cell, and didn't keep that symmetry."], "on_the_method": {"known_error": "We have no test on magnets or on bands as narrow as its holes', whose masses depend strongly on the functional and the U, and whose real carriers often hop as small polarons."}}, "run_times": {"this_property": ["r²SCAN+U single point with band energies, 5 runs (20 atoms, 200 k-points, spin-polarised): from 41 s (bands at 69 k-points) to 2.5 min (bands at 320 k-points) on 16 vCPUs (AMD EPYC), summing to 8.8 min.", "BoltzTraP2, band interpolation and Boltzmann transport (20 atoms, 6 bands, 445 irreducible k-points): 7 s on 4 vCPUs (Intel Xeon).", "Together these used 2.3 vCPU-hours."]}}